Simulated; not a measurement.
{"formula": "Nb4Ir5In", "space_group": "P4/mmm", "property": "plasma frequency and Fermi velocity", "method": {"name": "r²SCAN", "program": "The DFT code and BoltzTraP2 26.3.1", "known_error": "In our tests on 28 metals, its plasma frequencies missed the measured ones by 13% in the median and were mostly too high, most of all in the magnets Fe and FeSn, at 1.7 and 2.6 times the measured."}, "notes": ["BoltzTraP2 interpolated the bands from 867 irreducible k-points. The sums over the Fermi surface are at 300 K, without spin–orbit coupling. The plasma frequency is Drude's, unscreened. All electrons are taken to have one mean free path λ, which isn't calculated. Correlations that make electrons heavier are left out."], "structure": {"cell": {"a": 2.896, "c": 19.128}, "sites": [["Nb", "2g", 0, 0, 0.0999], ["Nb", "2g", 0, 0, 0.3001], ["Ir", "1c", 0.5, 0.5, 0], ["Ir", "2h", 0.5, 0.5, 0.1997], ["Ir", "2h", 0.5, 0.5, 0.3963], ["In", "1b", 0, 0, 0.5]], "relaxed_in": "r²SCAN", "starting_structure": "a calculated one from the Alexandria database"}, "values": {"plasma_frequency_eV": 6.24, "rms_fermi_velocity_1e5_m_per_s": 5.9, "resistivity_times_mean_free_path_1e-16_ohm_m2": 7.96, "lowest_plasma_frequency_eV": 5.33, "highest_plasma_frequency_eV": 6.65, "resistivity_times_mean_free_path_along_best_axis_1e-16_ohm_m2": 6.93, "resistivity_times_mean_free_path_along_worst_axis_1e-16_ohm_m2": 11.3}, "ground_state": {"method": "r²SCAN", "program": "dft", "energy_above_hull_meV_per_atom": 42, "magnetic_order": "none"}, "notes_on_the_results": {"notes": ["The plasma frequency is 6.65 eV in the ab plane and 5.33 along c, with a root mean square of 6.24. On their own k-mesh, these sums have 0.69 states per eV and atom at the Fermi level.", "The resistivity times λ is 6.93 × 10⁻¹⁶ Ω m² in the ab plane and 11.3 along c, with a harmonic mean of 7.96."]}, "run_times": {"this_property": ["r²SCAN single point with band energies (10 atoms, 288 k-points, bands at 63 k-points): 18 s on 4 vCPUs (AMD EPYC).", "r²SCAN single point with band energies, 6 runs (10 atoms, 288 k-points): from 8 s (bands at 155 k-points) to 22 s (bands at 867 k-points) on 16 vCPUs (AMD EPYC), summing to 1.7 min.", "BoltzTraP2, band interpolation and Boltzmann transport, 4 runs (10 atoms, 14 bands): from 11 s (63 irreducible k-points) to 20 s (867 irreducible k-points) on 4 vCPUs (AMD EPYC), summing to 62 s.", "Together these used 32 vCPU-minutes."]}}